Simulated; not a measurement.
{"formula": "Na2MnHfS4", "space_group": "P2/m", "property": "refractive index and optical absorption", "method": {"name": "r²SCAN by independent particles, moved to HSE06's gap, without excitons, local fields, phonons or spin–orbit coupling", "program": "dft", "known_error": "We have no test on magnets, and in our tests on 54 other crystals with direct gaps over 1.2 eV, it missed the refractive index measured below the gap by 3% on average."}, "notes": ["The onsets share the error of HSE06's gap. In our tests on eight chalcogenides of divalent manganese, HSE06 missed the measured gap by 0.3 eV on average, and was about 1 eV too narrow in the one oxide.", "The remaining notes are on the crystal's structure and ground state.", "r²SCAN can choose the wrong magnetic order, or give one to a crystal that really has none."], "caution": "Some of these results are doubtful; see the notes after them.", "values": {"refractive_index_at_long_wavelengths": 2.42, "electronic_permittivity": 5.83, "refractive_index_at_589_nm": 2.62, "refractive_index_at_589_nm_by_polarisation": {"nearly perpendicular to the ab plane": 2.37, "along b": 2.68, "at 7° from a": 2.81}, "birefringence_at_long_wavelengths": 0.252, "birefringence_at_589_nm": 0.432, "abbe_number": null, "onset_of_direct_absorption_at_1_per_μm_eV": 2.42, "onset_above_band_gap_eV": 0.89, "onset_of_direct_absorption_at_10_per_μm_eV": 2.76, "direct_absorption_at_589_nm_per_μm": 0.051, "efficiency_of_an_ideal_solar_cell_0.5_μm_thick_by_direct_absorption_percent": 11.2}, "structure": {"cell": {"a": 6.501, "b": 3.737, "c": 6.904, "beta": 108.4}, "sites": [["Na", "1a", 0, 0, 0], ["Na", "1e", 0.5, 0.5, 0], ["Mn", "1f", 0, 0.5, 0.5], ["Hf", "1g", 0.5, 0, 0.5], ["S", "2m", 0.2439, 0, 0.7122], ["S", "2n", 0.2688, 0.5, 0.2798]], "relaxed_in": "r²SCAN", "starting_structure": "a calculated one from the Alexandria database"}, "ground_state": {"method": "r²SCAN", "program": "dft", "energy_above_hull_meV_per_atom": 26, "magnetic_order": "antiferromagnetic"}, "notes_on_the_results": {"notes": ["Every transition is moved up by 0.81 eV, which makes the least direct gap 1.55 eV, as in HSE06. The band gap in HSE06 is 1.52 eV, and without phonons nothing is absorbed between the two.", "The transition across r²SCAN's least direct gap is forbidden or nearly so: its Kane energy 2|p|²/m is under 0.01 eV. The first transition at that point whose mean Kane energy is 1 eV or more lies 2.35 eV higher.", "Direct absorption that is under 1 per μm, but can still matter in a thick piece, begins at the least direct gap of 1.55 eV.", "Some polarisation reaches 1 per μm at 2.39 eV, and at 2.84 eV all of them do, a spread of 0.45 eV. The first polarisation lies along a and the last at 28° from c, 81° apart.", "Up to 9 eV, the mean ε₂, smoothed by 0.1 eV, has peaks of 2.5 at 2.9 eV, 6.5 at 4.3 eV and 7.1 at 7.5 eV.", "Light of 589 nm lies above the direct gap, so the index there is the real part of a complex one, which we haven't tested and which can change fast with the wavelength. The mean index rises by 0.3169 from 656 to 486 nm, for an Abbe number of 5.1, which doesn't count, since the crystal absorbs at or near those wavelengths.", "Sunlight (AM1.5G) offers 28.3 mA/cm² above the band gap of 1.52 eV, of which a film 500 nm thick on a mirror, with no reflection at its front, absorbs 10.2. With only the radiative loss of a perfect absorber with that gap, a film's efficiency would be 11.2%. That is as uncertain as the absorption near the edge.", "The shift exceeds the gap that it corrects, so the strength of the absorption near the edge is uncertain. Where that absorption is strong, the index is uncertain too, even at long wavelengths. In a magnet one shift for all transitions is crude, and those within an ion's own shell, which colour many such crystals, are missing.", "The remaining notes are on the crystal's structure and ground state.", "Without a U, the gap in r²SCAN of a compound with moments on an open d shell can be several times too narrow."]}, "run_times": {"this_property": ["HSE06 single point with band energies (16 atoms, 24 k-points, bands at 7 k-points, spin-polarised): 41 s on 16 vCPUs (Intel Xeon).", "r²SCAN single point with independent-particle optics (16 atoms, 126 k-points, 165 bands, k·p interpolation between the k-points, spin-polarised): 96 s on 16 vCPUs (Intel Xeon).", "r²SCAN single point with independent-particle optics (16 atoms, 126 k-points, 1 k-point for the optics, 43 empty bands, spin-polarised): 25 s on 16 vCPUs (Intel Xeon).", "Together these used 43 vCPU-minutes."]}}